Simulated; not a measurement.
{"formula": "BaCaAg2P2", "space_group": "P-3m1", "property": "Seebeck coefficient against doping and temperature", "of": {"carriers": "holes"}, "method": {"name": "Boltzmann equation at a constant relaxation time, on r²SCAN's bands with spin–orbit coupling", "program": "The DFT code and BoltzTraP2 26.3.1", "known_error": "In our tests on 18 doped crystals with gaps under 1 eV in r²SCAN, it missed 76 measured coefficients by 24 μV/K in the median, and nine in ten by under 100. Our checks add no k-points between the lines that a note describes, so a value can occasionally be off by several times what they show, above all where many bands cross near an edge, as in a supercell."}, "notes": ["The undoped values hang on the gap, and the coefficient above all on the assumption that electrons and holes have the same relaxation time.", "Each mass is that of one parabolic band with as many holes and the same conductivity or Seebeck coefficient. Those are of the holes alone, and count the undoped crystal's own among them.", "The values without an axis are for grains of all orientations side by side.", "While one sign of carrier conducts, the coefficient depends on how the relaxation time changes with energy, and not on its length. The second set of values has scattering in proportion to the density of states, which in doped crystals missed measurements by more, nearly always falling short, and sometimes had the wrong sign.", "The highest power factor is sought among the dopings of 10¹⁷ to 10²¹ per cm³ that give the coefficient the carriers' own sign, and leave the Fermi level within 0.5 eV of the gap.", "Doping only moves the Fermi level in the static crystal's bands, which is crude at 10²¹ per cm³. Phonon drag and polarons are left out, and whether the crystal can be so doped or so heated isn't calculated."], "caution": "Some of these results are doubtful; see the notes after them.", "structure": {"cell": {"a": 4.416, "c": 8.282}, "sites": [["Ba", "1a", 0, 0, 0], ["Ca", "1b", 0, 0, 0.5], ["Ag", "2d", "1/3", "2/3", 0.2839], ["P", "2d", "1/3", "2/3", 0.7288]], "relaxed_in": "r²SCAN", "starting_structure": "a calculated one from the Alexandria database"}, "values": {"net_doping_per_cm3": [1e+18, 1e+19, 1e+20, 1e+21], "seebeck_coefficient_microvolt_per_K": {"300 K": [361, 188, 60, null], "600 K": [160, 233, 113, null], "900 K": [99, 139, 150, null]}, "seebeck_coefficient_with_scattering_by_density_of_states_microvolt_per_K": {"300 K": [281, 126, 27, null], "600 K": [246, 195, 60, null], "900 K": [186, 177, 91, null]}, "seebeck_coefficient_by_axis_microvolt_per_K": {"a": {"300 K": [362, 188, 60, null], "600 K": [180, 239, 115, null], "900 K": [114, 151, 153, null]}, "c": {"300 K": [345, 181, 55, null], "600 K": [-12, 174, 96, null], "900 K": [-43, 14, 109, null]}}, "conductivity_over_relaxation_time_1e18_per_ohm_m_s": {"300 K": [0.13, 1.3, 11, null], "600 K": [0.69, 1.4, 11, null], "900 K": [2.7, 3.0, 10, null]}, "conductivity_over_relaxation_time_by_axis_1e18_per_ohm_m_s": {"a": {"300 K": [0.18, 1.7, 16, null], "600 K": [0.93, 1.9, 15, null], "900 K": [3.6, 4.2, 14, null]}, "c": {"300 K": [0.032, 0.31, 2.5, null], "600 K": [0.22, 0.34, 2.2, null], "900 K": [0.76, 0.79, 2.0, null]}}, "undoped_seebeck_coefficient_microvolt_per_K": {"300 K": 238, "600 K": 133, "900 K": 94}, "undoped_seebeck_coefficient_with_scattering_by_density_of_states_microvolt_per_K": {"300 K": 429, "600 K": 250, "900 K": 186}, "undoped_seebeck_coefficient_by_axis_microvolt_per_K": {"a": {"300 K": 288, "600 K": 156, "900 K": 109}, "c": {"300 K": -102, "600 K": -52, "900 K": -50}}, "undoped_conductivity_over_relaxation_time_1e18_per_ohm_m_s": {"300 K": 0.019, "600 K": 0.65, "900 K": 2.6}, "undoped_conductivity_over_relaxation_time_by_axis_1e18_per_ohm_m_s": {"a": {"300 K": 0.025, "600 K": 0.87, "900 K": 3.6}, "c": {"300 K": 0.0074, "600 K": 0.21, "900 K": 0.76}}, "undoped_carriers_of_each_sign_per_cm3": {"300 K": 1.1e+17, "600 K": 4.1e+18, "900 K": 1.8e+19}, "fermi_level_below_the_valence_band_top_eV": {"300 K": [-0.03, 0.04, 0.19, null], "600 K": [-0.06, 0.0, 0.17, null], "900 K": [-0.03, -0.01, 0.14, null]}, "conductivity_mass_in_electron_masses": {"300 K": [0.22, 0.22, 0.25, null], "600 K": [0.24, 0.24, 0.26, null], "900 K": [0.26, 0.26, 0.28, null]}, "seebeck_mass_in_electron_masses": {"300 K": [0.37, 0.4, 0.44, null], "600 K": [0.42, 0.42, 0.45, null], "900 K": [0.45, 0.45, 0.47, null]}, "highest_power_factor_over_relaxation_time_1e10_W_per_m_K2_s": {"300 K": 5.0, "600 K": 14, "900 K": 24}, "doping_at_that_power_factor_per_cm3": {"300 K": 3e+19, "600 K": 8e+19, "900 K": 2e+20}, "seebeck_coefficient_at_that_power_factor_microvolt_per_K": {"300 K": 124, "600 K": 129, "900 K": 124}, "gap_of_these_bands_eV": 0.25}, "ground_state": {"method": "r²SCAN", "program": "dft", "energy_above_hull_meV_per_atom": 11, "magnetic_order": "none"}, "notes_on_the_results": {"notes": ["The undoped crystal's own electrons and holes change the coefficient by 10 μV/K or more up to 10¹⁹ per cm³ at 600 K and up to 10¹⁹ at 900 K, and the second set's often at heavier doping and lower temperature too. Those values hang on the gap, and on giving electrons and holes the same relaxation time. r²SCAN usually makes a gap too narrow. HSE06 gives these bands a gap of 0.55 eV.", "The bands have a gap of 0.25 eV, against a gap of 0.26 eV without spin–orbit coupling.", "Within 0.3 eV of their top, the valence bands have maxima at Γ (one valley) and at Γ (one valley, 0.03 eV lower).", "The sums count the calculated bands' states within 1.2 eV of the band edges, with BoltzTraP2's limit on the Fermi function's argument (fd._FD_XMAX) set to 60. For the second set, our script finds the mean squared velocity at each energy in bins of 0.005 meV, on up to eight randomly shifted k-meshes.", "BoltzTraP2 interpolated the bands from 418 k-points that symmetry leaves distinct, and misses further points near the edges by about 2 meV. The crystal's lattice planes lie up to 8.3 Å apart, so each k-point near a band edge was put on a line of 20 across the zone, at right angles to those planes. As a check, the sums were repeated with lines of half as many, and with a Fourier series that is smoother from one line to the next, and on a coarser mesh of the interpolated bands, each time with other random shifts. That changes the given tables of Seebeck coefficients and conductivities by 1% or less, with a coefficient's size taken as at least 86 μV/K and at most 500.", "A null Seebeck coefficient at one doping is where the Fermi level would lie over 0.5 eV beyond the gap, which wasn't calculated.", "The remaining notes are on the crystal's structure and ground state.", "In r²SCAN, a gap as narrow as this crystal's is often half the real one, or less."]}, "run_times": {"this_property": ["r²SCAN+SOC single point with band energies, 3 runs (6 atoms, 196 k-points): from 9 s (bands at 25 k-points) to 21 s (bands at 123 k-points) on 16 vCPUs (AMD EPYC), summing to 40 s.", "r²SCAN+SOC single point with band energies (6 atoms, 196 k-points, bands at 9 k-points): 20 s on 4 vCPUs (Intel Xeon).", "r²SCAN+SOC single point with band energies, 2 runs (6 atoms, 196 k-points): 37 s (bands at 131 k-points) and 42 s (bands at 132 k-points) on 4 vCPUs (Intel Xeon).", "BoltzTraP2, band interpolation and Boltzmann transport, 4 runs (6 atoms, 7 bands): from 23 s to 56 s (both of those: 418 irreducible k-points) on 4 vCPUs (AMD EPYC), summing to 2.6 min.", "BoltzTraP2, band interpolation and search for valleys (6 atoms, 7 bands, 161 irreducible k-points): 17 s on 4 vCPUs (AMD EPYC).", "Together these used 29 vCPU-minutes."]}}